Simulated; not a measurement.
{"formula": "Hf2Zr3Co2", "space_group": "C2/m", "property": "Bader charges", "method": {"name": "r²SCAN, with Bader's analysis of the density", "program": "our DFT code", "known_error": "In our tests on over 100 crystals, our DFT code's and VASP's mean charges of an element differed by 0.01 e in the median, and by about 0.3 e at most, in perchlorates, where our DFT code's match a calculation with all the electrons."}, "notes": ["Sites are numbered by element in the order of the structure's list, and are given only where an element's atoms differ by 0.05 e or more.", "A Bader charge is not an oxidation state: in a salt it's usually smaller, and in an alloy it also counts how the atoms share the space.", "Our own script averages the atoms' charges, and gives any maximum of the density on a bond between two like atoms of a non-metal or metalloid to those atoms.", "Electrons between the atoms, as in an electride, count as an atom's unless the density has a maximum there.", "The values leave out spin–orbit coupling.", "The remaining notes are on the crystal's structure and ground state.", "r²SCAN puts the magnetic metals Cr, Fe and Co too low in energy beside many of their compounds, so one that has been made can seem unstable, most of all where that element is among its competing phases.", "r²SCAN can give a metal moments that are too large, or that the real one lacks, and can choose the wrong order."], "caution": "The crystal's structure or ground state is in some doubt; see the notes after the results.", "structure": {"cell": {"a": 11.048, "b": 3.222, "c": 8.283, "beta": 114.09}, "sites": [["Hf", "4i", 0.3371, 0, 0.1801], ["Zr", "2a", 0, 0, 0], ["Zr", "4i", 0.1115, 0, 0.4378], ["Co", "4i", 0.3303, 0, 0.7679]], "relaxed_in": "r²SCAN", "starting_structure": "a calculated one from the Alexandria database"}, "values": {"mean_charges_e": {"Hf": 0.64, "Zr": 0.88, "Co": -1.96}, "charges_of_unlike_sites_e": {"Zr1": 0.98, "Zr2": 0.83}, "mean_basin_volumes_Å3": {"Hf": 19.8, "Zr": 17.7, "Co": 20.9}}, "ground_state": {"method": "r²SCAN", "program": "our DFT code", "energy_above_hull_meV_per_atom": 89, "magnetic_order": "antiferromagnetic", "kind_of_order_is_decided_in_this_method": false}, "notes_on_the_results": {"notes": ["The remaining notes are on the crystal's structure and ground state.", "The magnetic order is undecided, since the lowest states are too close to rank with confidence."]}, "run_times": {"this_property": ["Our DFT code, r²SCAN single point with Bader charges (14 atoms, 375 k-points, spin-polarised): 2.9 min on 16 vCPUs (AMD EPYC)."]}}